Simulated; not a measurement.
{"series": "Guests put into the same voids of amorphous Ta₇₅Si₂₅, in which only the guest changes", "guest": "Be", "host": "amorphous Ta₇₅Si₂₅", "what": "One extra Be atom, put in turn into each cell's roomiest void and the roomiest that lies 4.5 Å or more from that, and the lowest way that was found out of the place in which it comes to rest. That can be the site of a host atom, which it has pushed away. These are single hops, often uphill or with neighbours moving too, and not a path across the film.", "method": "Plane-wave PAW DFT in our DFT code, in neutral cells at the host's own lattice, with a Gaussian smearing of 0.1 eV and no vibrational terms. r²SCAN relaxed the atoms to about 0.025 eV/Å, and ran climbing-image elastic bands to 0.06, at the one k-point (¼, ¼, ¼) and without the program's default test that a top has only one unstable direction. Its energies are single points with a search for lower electronic states, on a shifted 2×2×2 mesh, with a smooth cutoff centred on 510 eV, and are extrapolated to no smearing. PBEsol and RPBE have the same structures, scaled to the host's volume in that functional, with no relaxation or search of their own, so a very low barrier can come out negative. They start from r²SCAN's state, or for a foreign guest from V to Ni afresh, with a moment on it.", "search": "The learned potential PET-MAD-S 1.6 let the guest fall, up to six times, to any lower state that it found within 2 Å or behind a barrier under 0.3 eV. It then pulled it in up to 16 directions until it rested in a well 2 Å or more away, and relaxed up to six of those paths. r²SCAN ran up to four of the lowest. From r²SCAN's start, another learned potential then made bands to up to 32 points around the guest, and r²SCAN ran up to three of the lowest. Where r²SCAN met a lower start, both searches proposed again from there, for up to six rounds in all. r²SCAN's lowest band from the last start that moves the guest 1.8 Å or more is given, with any that ends in a well preferred.", "definitions": "The solution energy is the cell's with the guest, less the host's and that of an atom of the guest's element. Where the host relaxed to a lower state once the guest was taken out, that state is the reference (host_settled_by_eV). The barrier is the path's top over its start, and the top over the element is the sum of those two. Any settling of the glass along the path counts in its top and end. An element's reference is its crystal, relaxed in each functional: hexagonal close-packed Be. A rate is (kT/h) exp(−barrier/kT), with that prefactor assumed, for a guest that is already at the start. It ignores the hop back, and so is no rate of diffusion. Neighbours lie within 0.45 Å of the sum of the two covalent radii. Charges and volumes are Bader's, and are null where the program warned of unstable basins at or beside the guest, and for Be, whose charges proved erratic. Moments are Hirshfeld's, and in a host that is otherwise no magnet a small one on the cell alone may be an artefact. atoms_near lists those within 3.6 Å of the guest, by their x, y and z from it in Å. band is at the one k-point, and gives each image's distance of the guest from its start in Å, and its energy in eV. Of the other bands, an unfinished one was usually stopped as too high, so its top is no saddle, and one to no well ends under 0.05 eV below its top. band's_warnings are the program's own codes. estimated_change_at_a_relaxed_volume_eV comes from the pressures and the bulk modulus, and isn't included in any value.", "lab_check": "This missed its check. It rests on three loose measurements of Cu's activation energy, with a mark of 25% on average. The last probably includes the energy of solution, and our mean top over the element is 58% under it. We found no value that we could use for amorphous Ta–N, Ta–Si–N, Ti–Si–N, W–N or a carbide. In 32 scored cases in metallic glasses the same barrier was on average 53% off, and too low in all. So these single hops' barriers and rates shouldn't be taken for those of long-range diffusion. No solution energy was checked.", "known_errors": "Sites differ, so in nitrides and carbides a case's mean solution energy has a standard error of about 0.24 eV (34% of its typical size), and its mean barrier one of 0.23 eV (18%). In other hosts those are 0.16 eV (26%) and 0.18 eV (16%). A missed path leaves a barrier too high, and a missed site leaves a solution energy too high and usually its barrier too low. A settling of the glass that no run exposed counts as binding, and leaves a solution energy too low. The later rounds of the search lowered the first round's top by over 0.1 eV in 161 of 791 voids. In 5% of hops the motion across the top is chiefly the host's, so the barrier of the guest's own step may differ. In 15 cases, a search twice as hard from another seed moved 90 solution energies by a mean of 0.24 eV (31% of their mean size): 22 down and 14 up by over 0.1 eV, and at worst by 2.0. It moved 88 barriers by a mean of 0.29 eV (22% of their mean size): 22 down and 24 up by over 0.1 eV, and at worst by 2.5. It moved those 15 cases' mean barriers by a mean of 0.16 eV (12% of their mean size). Going from the one k-point to the mesh moved 1309 barriers of voids and vacancies by a mean of 0.05 eV (5% of their mean size), and a 3×3×3 mesh then moved 16 voids' barriers by a mean of 0.02 eV (1% of their mean size). VASP's r²SCAN, on the same structures, differed from 23 barriers by a mean of 0.005 eV (0.5% of their mean size). The test of a top's order left 13 voids' barriers unchanged, 12 of them in metallic glasses. Three more, in trial cells of nitrides, gave no comparison, as the repeat found a lower start. No larger cell was tried.", "the_host": {"cells": "3 periodic cells with no surface, chosen from four or five for a low energy and no strong Bragg peak, though so small a cell can be partly ordered or demixed. Learned potentials quenched them from the melt (NEP89, under 1 GPa, at about 4 and 60 K/ps). The learned PET-MAD-S 1.6 annealed each briefly and kept whichever of 770 or more local disturbances, swaps of unlike atoms among them, lowered it, and r²SCAN relaxed it to about zero stress. Such a glass can still settle further, and a deposited film can be more porous, less pure or crystalline.", "atoms_in_a_cell": {"Si": 25, "Ta": 75}, "in_r²SCAN_without_spin": {"density_g_cm3": 13.92, "one_cell's_rough_bulk_modulus_GPa": 210, "states_at_the_Fermi_level_per_eV_and_atom": 0.59, "mean_Bader_charges_e": {"Si": -1.31, "Ta": 0.44}}}, "over_the_voids": {"solution_energy_eV": {"count": 6, "mean": {"r²SCAN": 0.13, "PBEsol": 0.12, "RPBE": 0.12}, "r²SCAN's_range": [-0.32, 0.47], "r²SCAN's_standard_error": 0.13, "methods'_agreement_beyond_0.05_eV": {"on_each_member's_sign": {"agree": 6, "disagree": 0}, "on_each_pair's_order": {"agree": 14, "disagree": 0, "too_close_to_tell": 1}}}, "barrier_eV": {"count": 6, "mean": {"r²SCAN": 1.18, "PBEsol": 1.12, "RPBE": 1.12}, "r²SCAN's_range": [0.63], "r²SCAN's_standard_error": 0.17, "methods'_agreement_beyond_0.05_eV": {"on_each_member's_sign": {"agree": 6, "disagree": 0}, "on_each_pair's_order": {"agree": 14, "disagree": 0, "too_close_to_tell": 1}}}, "top_over_the_element_eV": {"count": 6, "mean": {"r²SCAN": 1.31, "PBEsol": 1.25, "RPBE": 1.24}, "r²SCAN's_range": [0.98], "r²SCAN's_standard_error": 0.17, "methods'_agreement_beyond_0.05_eV": {"on_each_member's_sign": {"agree": 6, "disagree": 0}, "on_each_pair's_order": {"agree": 9, "disagree": 1, "too_close_to_tell": 5}}}}, "voids": [{"cell": 1, "solution_energy_eV": {"r²SCAN": -0.32, "PBEsol": -0.29, "RPBE": -0.28}, "barrier_eV": {"r²SCAN": 1.4, "PBEsol": 1.33, "RPBE": 1.26}, "top_over_the_element_eV": {"r²SCAN": 1.08, "PBEsol": 1.04, "RPBE": 0.98}, "end_over_start_eV": {"r²SCAN": 0.62, "PBEsol": 0.64, "RPBE": 0.54}, "log10_of_the_hop's_rate_per_s": {"100 °C": {"r²SCAN": -6.1, "PBEsol": -5.1, "RPBE": -4.1, "spread": 2.0}, "400 °C": {"r²SCAN": 2.6, "PBEsol": 3.2, "RPBE": 3.7, "spread": 1.1}}, "in_r²SCAN": {"start's_distance_from_the_void_Å": 0.1, "at_the_start": {"neighbours": {"Si": {"count": 2, "shortest_Å": 2.26, "mean_Å": 2.27}, "Ta": {"count": 6, "shortest_Å": 2.39, "mean_Å": 2.45}}, "charge_e": null, "moment_μB": 0.0}, "host_atoms_displaced_over_1_Å_at_the_start": {}, "rise_in_the_cell's_pressure_on_insertion_GPa": 0.79, "estimated_change_at_a_relaxed_volume_eV": {"solution_energy": -0.02, "barrier": -0.01}, "at_the_top": {"neighbours": {"Si": {"count": 1, "shortest_Å": 2.09, "mean_Å": 2.09}, "Ta": {"count": 6, "shortest_Å": 2.33, "mean_Å": 2.61}}, "charge_e": null, "moment_μB": 0.0}, "moving_most_across_the_top": "the guest", "at_the_end": {"neighbours": {"Si": {"count": 2, "shortest_Å": 2.16, "mean_Å": 2.28}, "Ta": {"count": 7, "shortest_Å": 2.31, "mean_Å": 2.58}}, "charge_e": null, "moment_μB": 0.0}, "jump_Å": 2.13, "neighbours_left_behind": 3, "other_atoms_that_moved_over_1_Å": [], "band": [[0.0, 0.0], [0.1, 0.07], [0.3, 0.35], [0.5, 0.83], [0.8, 1.26], [1.1], [1.5, 1.4], [1.7, 1.11], [2.0, 0.82], [2.1, 0.76]], "other_bands'_tops_eV": ["1.55", "1.55", "1.55", "2.42 (unfinished)"], "moved_with_spin": false, "rise_in_the_cell's_pressure_from_start_to_top_GPa": 0.28}}, {"cell": 1, "solution_energy_eV": {"r²SCAN": 0.47, "PBEsol": 0.4, "RPBE": 0.38}, "barrier_eV": {"r²SCAN": 0.63, "PBEsol": 0.62, "RPBE": 0.66}, "top_over_the_element_eV": {"r²SCAN": 1.1, "PBEsol": 1.02, "RPBE": 1.04}, "end_over_start_eV": {"r²SCAN": 0.2, "PBEsol": 0.27, "RPBE": 0.28}, "log10_of_the_hop's_rate_per_s": {"100 °C": {"r²SCAN": 4.4, "PBEsol": 4.6, "RPBE": 3.9, "spread": 0.7}, "400 °C": {"r²SCAN": 8.5, "PBEsol": 8.5, "RPBE": 8.2, "spread": 0.3}}, "in_r²SCAN": {"start's_distance_from_the_void_Å": 0.7, "at_the_start": {"neighbours": {"Si": {"count": 3, "shortest_Å": 2.14, "mean_Å": 2.28}, "Ta": {"count": 6, "shortest_Å": 2.39, "mean_Å": 2.65}}, "charge_e": null, "moment_μB": 0.0, "atoms_near": "Si 1.20 1.12 1.38; Si 0.14 -1.89 -1.37; Si -2.29 0.55 -0.10; Ta -1.25 -1.84 0.87; Ta 1.87 0.30 -1.61; Ta -0.04 2.56 -0.34; Ta -1.01 0.21 -2.52; Ta -1.37 0.79 2.24; Ta 0.82 -1.12 2.67; Ta 2.95 -0.79 0.84"}, "host_atoms_displaced_over_1_Å_at_the_start": {}, "rise_in_the_cell's_pressure_on_insertion_GPa": 0.95, "estimated_change_at_a_relaxed_volume_eV": {"solution_energy": -0.02, "barrier": 0.0}, "at_the_top": {"neighbours": {"Ta": {"count": 7, "shortest_Å": 2.28, "mean_Å": 2.55}}, "charge_e": null, "moment_μB": 0.0}, "moving_most_across_the_top": "the guest", "at_the_end": {"neighbours": {"Ta": {"count": 6, "shortest_Å": 2.29, "mean_Å": 2.36}}, "charge_e": null, "moment_μB": 0.0}, "jump_Å": 3.09, "neighbours_left_behind": 7, "other_atoms_that_moved_over_1_Å": [], "band": [[0.0, 0.0], [0.6, 0.21], [1.1, 0.3], [1.5, 0.25], [1.8, 0.33], [2.0, 0.49], [2.3, 0.57], [2.8, 0.36], [3.1, 0.17]], "other_bands'_tops_eV": ["0.57", "0.57", "1.02 (unfinished)"], "moved_with_spin": false, "rise_in_the_cell's_pressure_from_start_to_top_GPa": 0.02}}, {"cell": 2, "solution_energy_eV": {"r²SCAN": 0.29, "PBEsol": 0.25, "RPBE": 0.28}, "end_over_start_eV": {"PBEsol": 0.7, "RPBE": 0.68}, "log10_of_the_hop's_rate_per_s": {"100 °C": {"r²SCAN": -11.0, "PBEsol": -9.4, "RPBE": -9.2, "spread": 1.8}, "400 °C": {"r²SCAN": -0.1, "PBEsol": 0.8, "RPBE": 0.9, "spread": 1.0}}, "host_settled_by_eV": {"r²SCAN": 0.09}, "in_r²SCAN": {"start's_distance_from_the_void_Å": 0.4, "at_the_start": {"neighbours": {"Si": {"count": 3, "shortest_Å": 2.1, "mean_Å": 2.2}, "Ta": {"count": 5, "shortest_Å": 2.4, "mean_Å": 2.55}}, "charge_e": null, "moment_μB": 0.0}, "host_atoms_displaced_over_1_Å_at_the_start": {}, "rise_in_the_cell's_pressure_on_insertion_GPa": 0.68, "estimated_change_at_a_relaxed_volume_eV": {"solution_energy": -0.01, "barrier": -0.02}, "at_the_top": {"neighbours": {"Si": {"count": 2, "shortest_Å": 2.2, "mean_Å": 2.23}, "Ta": {"count": 4, "shortest_Å": 2.27, "mean_Å": 2.35}}, "charge_e": null, "moment_μB": 0.0, "atoms_near": "Si 2.19 0.25 0.06; Si -1.42 0.69 1.61; Ta -0.13 2.26 -0.14; Ta -0.41 -1.97 1.14; Ta 0.85 -1.35 -1.74; Ta -2.35 -0.08 -0.78; Si -0.67 0.99 -2.50; Ta 2.01 1.36 -2.34; Si 1.38 2.10 2.31; Ta 2.47 -2.40 0.59"}, "moving_most_across_the_top": "the guest", "at_the_end": {"neighbours": {"Si": {"count": 1, "shortest_Å": 2.17, "mean_Å": 2.17}, "Ta": {"count": 7, "shortest_Å": 2.28, "mean_Å": 2.59}}, "charge_e": null, "moment_μB": 0.0}, "jump_Å": 3.27, "neighbours_left_behind": 6, "other_atoms_that_moved_over_1_Å": [], "band": [[0.0, 0.0], [0.3, 0.03], [0.9, -0.04], [0.9, 0.14], [1.2, 0.8], [1.6, 1.46], [2.0, 1.81], [2.3, 1.58], [2.6, 1.4], [3.0, 0.91], [3.3, 0.76]], "band's_warnings": ["neb_end_point"], "other_bands'_tops_eV": ["1.81", "1.88", "2.23 (unfinished)", "2.27 (unfinished)", "2.50 (unfinished)"], "moved_with_spin": false, "rise_in_the_cell's_pressure_from_start_to_top_GPa": 0.37}}, {"cell": 2, "solution_energy_eV": {"r²SCAN": 0.29, "PBEsol": 0.31, "RPBE": 0.27}, "barrier_eV": {"r²SCAN": 1.3, "PBEsol": 1.15, "RPBE": 1.17}, "top_over_the_element_eV": {"r²SCAN": 1.59, "PBEsol": 1.46, "RPBE": 1.44}, "end_over_start_eV": {"r²SCAN": 0.55, "PBEsol": 0.51, "RPBE": 0.51}, "log10_of_the_hop's_rate_per_s": {"100 °C": {"r²SCAN": -4.7, "PBEsol": -2.6, "RPBE": -2.9, "spread": 2.1}, "400 °C": {"r²SCAN": 3.4, "PBEsol": 4.5, "RPBE": 4.4, "spread": 1.1}}, "host_settled_by_eV": {"r²SCAN": 0.09}, "in_r²SCAN": {"start's_distance_from_the_void_Å": 0.4, "at_the_start": {"neighbours": {"Si": {"count": 2, "shortest_Å": 2.14, "mean_Å": 2.16}, "Ta": {"count": 6, "shortest_Å": 2.33, "mean_Å": 2.53}}, "charge_e": null, "moment_μB": 0.0, "atoms_near": "Si 1.23 -0.90 -1.49; Si 0.42 0.29 2.11; Ta -0.20 1.36 -1.88; Ta -2.11 -0.64 0.80; Ta 2.30 0.66 0.39; Ta 0.52 -2.32 0.93; Ta -1.30 -1.57 -1.73; Ta 0.42 2.75 0.60; Si -2.10 1.96 0.19"}, "host_atoms_displaced_over_1_Å_at_the_start": {}, "rise_in_the_cell's_pressure_on_insertion_GPa": 0.9, "estimated_change_at_a_relaxed_volume_eV": {"solution_energy": -0.02, "barrier": -0.01}, "at_the_top": {"neighbours": {"Si": {"count": 1, "shortest_Å": 2.24, "mean_Å": 2.24}, "Ta": {"count": 6, "shortest_Å": 2.27, "mean_Å": 2.6}}, "charge_e": null, "moment_μB": 0.0}, "moving_most_across_the_top": "the guest", "at_the_end": {"neighbours": {"Si": {"count": 1, "shortest_Å": 2.23, "mean_Å": 2.23}, "Ta": {"count": 7, "shortest_Å": 2.24, "mean_Å": 2.52}}, "charge_e": null, "moment_μB": 0.0}, "jump_Å": 2.2, "neighbours_left_behind": 4, "other_atoms_that_moved_over_1_Å": [], "band": [[0.0, 0.0], [0.2, 0.2], [0.7, 0.9], [1.3, 1.3], [1.7, 1.08], [2.0, 0.6], [2.2, 0.48]], "other_bands'_tops_eV": ["1.30", "1.30", "1.70 (unfinished)", "2.12 (unfinished)"], "moved_with_spin": false, "rise_in_the_cell's_pressure_from_start_to_top_GPa": 0.1}}, {"cell": 3, "solution_energy_eV": {"r²SCAN": -0.18, "PBEsol": -0.13, "RPBE": -0.11}, "barrier_eV": {"r²SCAN": 1.16, "PBEsol": 1.1, "RPBE": 1.15}, "top_over_the_element_eV": {"r²SCAN": 0.98, "PBEsol": 0.98, "RPBE": 1.04}, "end_over_start_eV": {"r²SCAN": -0.63, "PBEsol": -0.59, "RPBE": -0.63}, "log10_of_the_hop's_rate_per_s": {"100 °C": {"r²SCAN": -2.8, "PBEsol": -2.0, "RPBE": -2.7, "spread": 0.8}, "400 °C": {"r²SCAN": 4.4, "PBEsol": 4.9, "RPBE": 4.5, "spread": 0.5}}, "in_r²SCAN": {"start's_distance_from_the_void_Å": 0.6, "at_the_start": {"neighbours": {"Ta": {"count": 8, "shortest_Å": 2.37, "mean_Å": 2.53}}, "charge_e": null, "moment_μB": 0.0, "atoms_near": "Ta 0.80 2.11 0.72; Ta 0.95 -2.16 0.36; Ta -2.00 -1.31 0.27; Ta -1.37 1.44 -1.36; Ta 0.52 -0.37 2.51; Ta 1.85 0.19 -1.86; Ta -0.56 -1.25 -2.27; Si 2.59 0.11 0.67; Ta -1.78 1.19 1.80; Si 0.88 2.75 -1.87; Si -2.93 -0.52 -1.97"}, "host_atoms_displaced_over_1_Å_at_the_start": {}, "rise_in_the_cell's_pressure_on_insertion_GPa": 0.83, "estimated_change_at_a_relaxed_volume_eV": {"solution_energy": -0.02, "barrier": -0.01}, "at_the_top": {"neighbours": {"Ta": {"count": 6, "shortest_Å": 2.34, "mean_Å": 2.42}}, "charge_e": null, "moment_μB": 0.0}, "moving_most_across_the_top": "the guest", "at_the_end": {"neighbours": {"Si": {"count": 1, "shortest_Å": 2.44, "mean_Å": 2.44}, "Ta": {"count": 8, "shortest_Å": 2.37, "mean_Å": 2.53}}, "charge_e": null, "moment_μB": 0.0}, "jump_Å": 3.43, "neighbours_left_behind": 5, "other_atoms_that_moved_over_1_Å": [], "band": [[0.0, 0.0], [0.1, 0.38], [0.4, 1.0], [0.9], [1.5, 1.19], [2.2, 0.85], [2.9, 0.61], [3.2, 0.11], [3.4, -0.49], [3.4, -0.74]], "other_bands'_tops_eV": ["1.28", "1.28", "1.81 (unfinished)", "1.85 (unfinished)", "2.26 (unfinished)"], "moved_with_spin": false, "rise_in_the_cell's_pressure_from_start_to_top_GPa": 0.26}}, {"cell": 3, "solution_energy_eV": {"r²SCAN": 0.2, "PBEsol": 0.19, "RPBE": 0.18}, "barrier_eV": {"r²SCAN": 0.85, "PBEsol": 0.89, "RPBE": 0.85}, "top_over_the_element_eV": {"r²SCAN": 1.05, "PBEsol": 1.08, "RPBE": 1.03}, "end_over_start_eV": {"r²SCAN": -0.58, "PBEsol": -0.48, "RPBE": -0.54}, "log10_of_the_hop's_rate_per_s": {"100 °C": {"r²SCAN": 1.5, "PBEsol": 0.8, "RPBE": 1.4, "spread": 0.7}, "400 °C": {"r²SCAN": 6.8, "PBEsol": 6.5, "RPBE": 6.8, "spread": 0.3}}, "in_r²SCAN": {"start's_distance_from_the_void_Å": 0.8, "at_the_start": {"neighbours": {"Si": {"count": 2, "shortest_Å": 2.29, "mean_Å": 2.29}, "Ta": {"count": 8, "shortest_Å": 2.47, "mean_Å": 2.7}}, "charge_e": null, "moment_μB": 0.0}, "host_atoms_displaced_over_1_Å_at_the_start": {"Ta": 1}, "rise_in_the_cell's_pressure_on_insertion_GPa": 0.96, "estimated_change_at_a_relaxed_volume_eV": {"solution_energy": -0.02, "barrier": -0.01}, "at_the_top": {"neighbours": {"Si": {"count": 1, "shortest_Å": 2.22, "mean_Å": 2.22}, "Ta": {"count": 7, "shortest_Å": 2.37, "mean_Å": 2.56}}, "charge_e": null, "moment_μB": 0.0, "atoms_near": "Si 0.86 -0.88 -1.85; Ta -1.72 -1.56 -0.47; Ta 1.03 0.61 2.10; Ta -1.45 1.66 1.17; Ta 0.25 2.34 -0.95; Ta 2.54 0.17 -0.16; Ta 1.03 -2.55 0.07; Ta -1.89 0.71 -1.95; Si 2.49 -1.52 1.93; Si 0.79 3.12 1.41; Ta -2.43 -0.93 2.40"}, "moving_most_across_the_top": "Si, 2.2 Å from the guest", "at_the_end": {"neighbours": {"Si": {"count": 1, "shortest_Å": 2.39, "mean_Å": 2.39}, "Ta": {"count": 9, "shortest_Å": 2.49, "mean_Å": 2.66}}, "charge_e": null, "moment_μB": 0.0}, "jump_Å": 2.39, "neighbours_left_behind": 4, "other_atoms_that_moved_over_1_Å": ["Si 2.7", "Ta 1.3"], "band": [[0.0, 0.0], [0.2, 0.32], [0.5, 0.26], [0.6, 0.26], [0.5, 0.49], [0.7, 0.86], [1.1, 0.95], [1.7], [2.1, 0.66], [2.4, -0.31], [2.4, -0.53]], "other_bands'_tops_eV": ["2.16", "2.17 (unfinished)", "2.88 (unfinished)", "2.89 (unfinished)"], "moved_with_spin": false, "rise_in_the_cell's_pressure_from_start_to_top_GPa": 0.22}}], "run_times": ["a search for paths on the learned potential PET-MAD-S 1.6 (101 atoms): 2,293 s on 16 vCPUs (AMD EPYC).", "r²SCAN relaxations and elastic bands in our DFT code, for a guest in a void, 14 runs (101 atoms): 39 to 102 s each on one H100.", "searches for saddles and their ends with a learned potential, and not DFT, 7 runs (101 atoms): 66 to 129 s each on one shared H100.", "searches for lower electronic states, and single points in r²SCAN, PBEsol and RPBE, in our DFT code, 9 runs (100 to 101 atoms): 50 to 142 s each on one H100.", "a search for paths on the learned potential PET-MAD-S 1.6 (101 atoms): 1,861 s on 4 vCPUs (AMD EPYC).", "r²SCAN relaxation of an element's crystal in our DFT code (2 atoms): 7 s on 8 vCPUs (AMD EPYC).", "PBEsol relaxation of an element's crystal in our DFT code (2 atoms): 6 s on 8 vCPUs (AMD EPYC).", "RPBE relaxation of an element's crystal in our DFT code (2 atoms): 6 s on 8 vCPUs (AMD EPYC).", "searches for lower electronic states, and single points in r²SCAN, PBEsol and RPBE, in our DFT code, 2 runs (100 atoms): 44 to 47 s each on one H200."]}